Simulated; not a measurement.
{"formula": "LiSrSnN", "space_group": "I4mm", "property": "relaxed structure and formation energy", "method": {"name": "r²SCAN", "program": "dft", "known_error": "On compounds other than oxides and halides in our tests, it missed measured formation enthalpies by 0.06 eV per atom and volumes by 1.6% on average. Its competing phases and elements may have used any of our builds. Put on one zero, their energies agreed within 0.13 meV per atom in nine of ten, but about one magnetic run in fifty ended in another state."}, "notes": ["A learned potential took the relaxation's first steps, and DFT finished it. No distortion of lower symmetry was looked for, except any that an order of spins or orbitals brings, so the crystal may be unstable against one.", "The values with spin–orbit coupling rest on a further run, with no atom moved. All the others leave it out.", "The hull is built from a list of measured and predicted phases of these elements, in the same method. Most of those were relaxed by a learned potential and then loosely by DFT, which in a few left the potential's cell as it was.", "The states at the Fermi level are averaged over about 0.1 eV.", "The formation energy is relative to bcc Li, fcc Sr (ferromagnetic in r²SCAN, unlike the real metal; the moments lower that metal by about 8 meV per Sr atom), grey Sn and N₂ molecules.", "Our list of phases has no other structure of this formula, so none was compared."], "structure": {"cell": {"a": 3.807, "c": 10.976}, "sites": [["Li", "2a", 0, 0, 0], ["Sr", "2a", 0, 0, 0.329], ["Sn", "2a", 0, 0, 0.6361], ["N", "2a", 0, 0, 0.8244]], "relaxed_in": "r²SCAN", "before_relaxation": {"source": "a guess, made by putting other elements into another crystal's structure, and relaxing or resizing it with learned potentials", "space_group": "I4mm", "cell": {"a": 3.798, "c": 11.02}, "sites": [["Li", "2a", 0, 0, 0], ["Sr", "2a", 0, 0, 0.3301], ["Sn", "2a", 0, 0, 0.6371], ["N", "2a", 0, 0, 0.8244]]}}, "values": {"formation_energy_eV_per_atom": -0.602, "energy_above_hull_meV_per_atom": 5, "cohesive_energy_eV_per_atom": 3.46, "band_gap_eV": 0.0, "states_at_fermi_level_per_eV_per_atom": 0.21, "unenhanced_sommerfeld_coefficient_mJ_per_K2_per_mol_of_atoms": 0.49, "density_g_per_cm3": 4.74, "volume_Å3_per_atom": 19.89, "magnetic_order": "none", "formation_energy_with_spin_orbit_eV_per_atom": -0.602, "band_gap_with_spin_orbit_eV": 0.0, "states_at_fermi_level_with_spin_orbit_per_eV_per_atom": 0.21, "dimensions_of_bonding": 3, "is_polar": true, "nearest_neighbours_Å": {"Li–N": 1.93, "Sn–N": 2.07, "Sr–N": 2.69}, "neighbours": {"Li": "1 N at 1.93 Å", "Sr": "4 N at 2.69 Å, 4 Li at 3.28 Å and 5 Sn (1 at 3.37 and 4 at 3.43 Å)", "Sn": "1 N at 2.07 Å, 4 Li at 3.08 Å and 5 Sr (1 at 3.37 and 4 at 3.43 Å)", "N": "1 Li at 1.93 Å, 1 Sn at 2.07 Å and 4 Sr at 2.69 Å [NLiSnSr₄ octahedron]"}, "shortest_distances_of_other_pairs_Å": {"Li–Li": 3.81, "Sr–Sr": 3.81, "Sn–Sn": 3.81}, "lowest_mixture_of_other_formulas": [{"formula": "LiSr2Sn3", "space_group": "Pnnm", "share_of_atoms": 0.404, "formation_energy_eV_per_atom": -0.671, "structure_is_by_analogy": true}, {"formula": "SrN2", "space_group": "I4/mmm", "share_of_atoms": 0.346, "formation_energy_eV_per_atom": -0.654, "structure_is_from": "the Materials Project"}, {"formula": "Li13Sn5", "space_group": "P-3m1", "share_of_atoms": 0.173, "formation_energy_eV_per_atom": -0.439, "structure_is_from": "the Materials Project"}, {"formula": "Li3N", "space_group": "P6/mmm", "share_of_atoms": 0.077, "formation_energy_eV_per_atom": -0.446, "structure_is_from": "the Materials Project"}], "energy_above_that_mixture_meV_per_atom": 5}, "notes_on_the_results": {"notes": ["Through its 4 N, Sr shares edges with 4 Sr, and corners with 4 Sr (Sr–N–Sr 178°). That count leaves out Li and Sn.", "The relaxed crystal is itself among the listed phases, one built by analogy with a form of LiCaSnN.", "No moments survive from a start with parallel spins."]}, "run_times": {"relaxation_and_ground_state": ["The learned potential PET-MAD, first guess at the structure, which DFT may not use (4 atoms): 8 s on 4 vCPUs (Intel Xeon).", "r²SCAN single point, 3 runs (4 atoms): from 8 s (147 k-points, spin-polarised) to 10 s (400 k-points, spin-polarised, light settings) on 4 vCPUs (Intel Xeon), summing to 26 s.", "r²SCAN relaxation (4 atoms, 512 k-points, 5 steps): 13 s on 4 vCPUs (Intel Xeon).", "r²SCAN relaxation (4 atoms, 2,700 k-points, 5 steps): 14 s on 16 vCPUs (Intel Xeon).", "r²SCAN single point with band energies (4 atoms, 576 k-points, bands at 256 k-points): 17 s on 4 vCPUs (Intel Xeon).", "r²SCAN single point with density of states (4 atoms, 1,728 k-points): 22 s on 4 vCPUs (Intel Xeon).", "r²SCAN+SOC single point with density of states (4 atoms, 1,728 k-points): 19 s on 16 vCPUs (Intel Xeon).", "Together these used 15 vCPU-minutes."]}}